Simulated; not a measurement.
{"material": "amorphous Al₀.₉Sc₀.₁O₁.₅ on 4H-SiC", "family": "amorphous insulators on GaN and silicon carbide", "design": {"channel": "4H-SiC", "host": "Al", "guest": "Sc", "share": 0.1, "nitrogen": 0}, "what": "one cell of amorphous Al₀.₉Sc₀.₁O₁.₅", "formula": "Al45Sc5O75", "method": "Quenched from the melt with the learned potential PET-MAD, which also gave the vibrations, and relaxed with its cell in r²SCAN (our DFT code). The gap with vibrations is from one snapshot, so its difference from the gap at rest is noisy. A gap is at Γ. It passes over one filled level for every 20 anions, and up to as many empty ones that are spread over fewer than ten atoms. The number of empty levels that are passed over is 4 in r²SCAN, 0 in HSE06, and in dielectric-dependent PBE0 0 at rest and 0 in the snapshot. So those four gaps may not all end on the same level. With no empty level passed over in each, and the same filled ones, the gaps would be 4.32, 5.45, 7.17 and 6.98 eV. Our DFT code is version 0.2.0, and VASP is version 6.6.1, in our patched build r10. PET-MAD gives forces in two ways, as the gradient of its energy and by a quicker direct prediction, which needn't agree with it. This cell was quenched with the gradient, and the glasses in the method's own check against measurements with the direct forces. The optical permittivity is from r²SCAN in VASP.", "check_against_measurements": {"summary": "Barriers for holes were compared with 18 photoemission values from three groups, mostly of simple oxides on GaN. A change of insulator within one group's values was 0.63 eV off, against 1.03 eV for predicting no change, but among the metal oxides alone it was hardly better than predicting no change. Barriers for electrons failed the same check (1.6 eV off, no better than no change), and oxynitrides, the interface's own dipole and the other properties are unchecked.", "properties": {"barrier for holes": {"bar": "missed, with an error in a change of 0.63 eV, where 0.5 was allowed and predicting no change gives 1.03", "least_change_taken_as_resolved": "0.65 eV"}}, "failed": {"barrier for electrons": "an error in a change of 1.63 eV, against a bar of 0.50 and 1.60 for predicting no change"}}, "known_limit": "Against 12 measured cases on GaN and SiC, ten of this method's conduction edges were within about 0.8 eV, as often high as low. MgO's was about 3 eV too low, and that of an oxide of Al and Ti 1.5 eV too high. So a change in the barrier for electrons between insulators was no better than predicting none.", "caveats": ["By our own rule, a cell is partly crystallised if its cations' strongest Bragg peak is over half a perfect crystal's. Glassy ones have 0.15 to 0.4 of it, and some lie between.", "The hybrid's gaps of these glasses can miss those of real films by about 2 eV either way. Silica's is 9.9 eV against a measured 8.9 (Afanas'ev and Stesmans, 2000), and MgO's barriers on GaN are 2.3 eV for holes and 0.1 for electrons, against a measured 1.2 and 2.8 (Supardan and colleagues, 2019)."], "quench_ps": 14.4, "partly_crystallised": false, "density_g_cm3": 3.175, "optical_permittivity_zz": 2.892, "gap_ev": {"r2scan": null, "hse06": 5.447, "dielectric_dependent_pbe0": 7.166, "dielectric_dependent_pbe0_with_vibrations": 6.975}, "cations": {"Al": {"anions_around": 4.644, "median_bond_angstrom": 1.814}, "Sc": {"anions_around": 5.6, "median_bond_angstrom": 2.12}}, "largest_force_left_ev_angstrom": 0.052, "structure_from_learned_potential": {"lattice_angstrom": [[11.108, 0.0, 0.0], [0.0, 11.108, 0.0], [0.0, 0.0, 11.108]], "sites_fractional": [["Al", 0.4252, 0.5607, 0.0017], ["O", 0.5203, 0.2429, 0.6221], ["O", 0.5419, 0.5132, 0.9103], ["O", 0.7527, 0.3415, 0.0261], ["Al", 0.0578, 0.222, 0.9986], ["Al", 0.2032, 0.5682, 0.148], ["O", 0.4163, 0.0538, 0.0253], ["Al", 0.5034, 0.1487, 0.9264], ["Al", 0.2653, 0.4624, 0.4482], ["Al", 0.0166, 0.8919, 0.4578], ["Al", 0.5885, 0.8161, 0.5789], ["O", 0.3132, 0.6035, 0.8976], ["O", 0.784, 0.3175, 0.5705], ["O", 0.1545, 0.4649, 0.577], ["O", 0.7921, 0.9363, 0.8512], ["Al", 0.6624, 0.0339, 0.0934], ["Al", 0.6053, 0.3824, 0.9753], ["O", 0.6528, 0.3185, 0.8337], ["Al", 0.0497, 0.5746, 0.5193], ["Al", 0.0103, 0.4162, 0.8214], ["O", 0.8664, 0.731, 0.9902], ["Al", 0.6531, 0.6852, 0.3755], ["O", 0.796, 0.0156, 0.1749], ["O", 0.4063, 0.8446, 0.8969], ["O", 0.9822, 0.0644, 0.7263], ["O", 0.5753, 0.8379, 0.4244], ["O", 0.8627, 0.8635, 0.4902], ["Sc", 0.8096, 0.8288, 0.1433], ["O", 0.0455, 0.5673, 0.7801], ["O", 0.4648, 0.7563, 0.6573], ["Sc", 0.5452, 0.5894, 0.7377], ["O", 0.5618, 0.0845, 0.2111], ["O", 0.391, 0.2079, 0.8265], ["Al", 0.5329, 0.4743, 0.3191], ["O", 0.3838, 0.9988, 0.597], ["O", 0.1907, 0.8077, 0.9851], ["O", 0.644, 0.8812, 0.0516], ["O", 0.4797, 0.6938, 0.0632], ["O", 0.7627, 0.7471, 0.284], ["Al", 0.3456, 0.3124, 0.0877], ["Al", 0.224, 0.7368, 0.3709], ["O", 0.8844, 0.1023, 0.5125], ["O", 0.3397, 0.2066, 0.2044], ["Al", 0.7915, 0.7738, 0.857], ["Al", 0.5432, 0.8007, 0.9599], ["Al", 0.2815, 0.0055, 0.4707], ["Sc", 0.2659, 0.9724, 0.9671], ["Al", 0.7421, 0.4002, 0.1765], ["Al", 0.2789, 0.7571, 0.8671], ["Al", 0.9386, 0.0037, 0.8629], ["O", 0.6888, 0.6906, 0.5474], ["O", 0.2412, 0.9282, 0.7657], ["O", 0.0284, 0.7301, 0.5691], ["O", 0.9931, 0.2649, 0.3586], ["O", 0.7472, 0.2641, 0.2654], ["O", 0.5045, 0.2986, 0.364], ["Al", 0.7527, 0.4638, 0.5185], ["O", 0.6182, 0.4576, 0.6233], ["O", 0.1693, 0.5949, 0.411], ["Al", 0.9827, 0.4958, 0.0918], ["Al", 0.136, 0.0332, 0.7038], ["O", 0.2162, 0.7178, 0.7188], ["O", 0.22, 0.2861, 0.996], ["O", 0.6789, 0.9375, 0.6285], ["O", 0.4463, 0.8908, 0.2279], ["Al", 0.664, 0.2921, 0.6787], ["Al", 0.1041, 0.3143, 0.261], ["O", 0.4844, 0.2882, 0.0158], ["Al", 0.0409, 0.1436, 0.4545], ["Al", 0.6176, 0.1941, 0.3216], ["O", 0.2917, 0.8328, 0.4787], ["O", 0.6778, 0.5094, 0.3871], ["O", 0.9948, 0.88, 0.1152], ["O", 0.0132, 0.8481, 0.8501], ["Al", 0.0313, 0.7263, 0.7371], ["O", 0.3176, 0.3165, 0.5328], ["Al", 0.382, 0.0478, 0.1861], ["O", 0.0998, 0.456, 0.1934], ["Al", 0.4619, 0.3908, 0.5723], ["Al", 0.6826, 0.0188, 0.7686], ["O", 0.6638, 0.1239, 0.964], ["Sc", 0.8951, 0.1523, 0.2448], ["Sc", 0.2377, 0.5321, 0.7478], ["O", 0.4224, 0.4942, 0.4453], ["O", 0.9154, 0.1414, 0.9519], ["Al", 0.7874, 0.2398, 0.8989], ["O", 0.5315, 0.0493, 0.7914], ["Al", 0.8485, 0.7175, 0.5669], ["Al", 0.8963, 0.2055, 0.6474], ["O", 0.3991, 0.4889, 0.6886], ["Al", 0.2388, 0.2271, 0.8473], ["O", 0.8634, 0.7209, 0.7252], ["Al", 0.093, 0.9402, 0.2216], ["O", 0.8578, 0.5001, 0.1775], ["O", 0.3345, 0.4783, 0.1047], ["O", 0.0989, 0.8239, 0.3366], ["O", 0.5192, 0.6412, 0.2985], ["Al", 0.0316, 0.7721, 0.0028], ["O", 0.2056, 0.1403, 0.4189], ["O", 0.0473, 0.2058, 0.1532], ["Al", 0.426, 0.125, 0.6907], ["O", 0.0057, 0.3856, 0.9762], ["O", 0.6362, 0.734, 0.845], ["O", 0.1418, 0.1038, 0.903], ["O", 0.7549, 0.1527, 0.7261], ["Al", 0.4366, 0.7367, 0.2079], ["O", 0.5883, 0.4428, 0.1664], ["O", 0.8998, 0.3143, 0.7797], ["O", 0.2823, 0.6876, 0.2286], ["Al", 0.5362, 0.9677, 0.343], ["O", 0.4004, 0.0586, 0.3681], ["O", 0.0069, 0.0216, 0.3358], ["Al", 0.3274, 0.8448, 0.6444], ["O", 0.2289, 0.9878, 0.1589], ["O", 0.2342, 0.1601, 0.6883], ["O", 0.1189, 0.9812, 0.5469], ["O", 0.1615, 0.3563, 0.7773], ["Al", 0.7686, 0.9973, 0.5058], ["O", 0.2401, 0.3597, 0.3313], ["Al", 0.3396, 0.2313, 0.3669], ["Al", 0.1804, 0.2987, 0.6191], ["O", 0.0412, 0.2434, 0.583], ["O", 0.0769, 0.6246, 0.0596], ["O", 0.8891, 0.5577, 0.522], ["O", 0.6549, 0.0644, 0.4134]]}, "structure_after_r2scan": {"lattice_angstrom": [[10.909, -0.023, 0.134], [-0.023, 10.871, 0.042], [0.134, 0.042, 11.639]], "sites_fractional": [["Al", 0.4202, 0.5717, 0.9897], ["O", 0.5161, 0.2402, 0.6298], ["O", 0.5429, 0.5186, 0.9079], ["O", 0.7448, 0.351, 0.0165], ["Al", 0.0536, 0.2181, 0.0064], ["Al", 0.2018, 0.5704, 0.1463], ["O", 0.4235, 0.0542, 0.0364], ["Al", 0.5044, 0.1417, 0.9253], ["Al", 0.2655, 0.4591, 0.4566], ["Al", 0.019, 0.8888, 0.4586], ["Al", 0.5843, 0.8158, 0.5761], ["O", 0.3328, 0.6243, 0.8749], ["O", 0.7866, 0.3208, 0.5757], ["O", 0.1554, 0.4715, 0.5892], ["O", 0.796, 0.9406, 0.8428], ["Al", 0.6657, 0.0388, 0.0915], ["Al", 0.6025, 0.3813, 0.9556], ["O", 0.652, 0.3148, 0.8273], ["Al", 0.0512, 0.5769, 0.5249], ["Al", 0.0073, 0.4156, 0.8306], ["O", 0.8648, 0.7345, 0.9864], ["Al", 0.6516, 0.6868, 0.3786], ["O", 0.8016, 0.0172, 0.1665], ["O", 0.4053, 0.863, 0.9053], ["O", 0.989, 0.0688, 0.7261], ["O", 0.5706, 0.8365, 0.4292], ["O", 0.8623, 0.8603, 0.4895], ["Sc", 0.8088, 0.826, 0.1405], ["O", 0.0429, 0.5697, 0.7933], ["O", 0.4603, 0.7561, 0.6579], ["Sc", 0.5351, 0.5925, 0.7427], ["O", 0.5656, 0.0868, 0.2103], ["O", 0.3842, 0.1884, 0.8342], ["Al", 0.5341, 0.4726, 0.3306], ["O", 0.3845, 0.9986, 0.591], ["O", 0.1905, 0.8092, 0.9737], ["O", 0.647, 0.8837, 0.0504], ["O", 0.4774, 0.6982, 0.0612], ["O", 0.7537, 0.7575, 0.2824], ["Al", 0.3441, 0.3123, 0.082], ["Al", 0.2292, 0.7312, 0.3688], ["O", 0.8887, 0.1015, 0.518], ["O", 0.3385, 0.212, 0.2033], ["Al", 0.7918, 0.7763, 0.8574], ["Al", 0.5422, 0.8106, 0.9609], ["Al", 0.2881, 0.0049, 0.4669], ["Sc", 0.2656, 0.9755, 0.989], ["Al", 0.733, 0.4004, 0.1639], ["Al", 0.2806, 0.7812, 0.8493], ["Al", 0.9484, 0.0087, 0.8605], ["O", 0.6877, 0.691, 0.5502], ["O", 0.2463, 0.9231, 0.7536], ["O", 0.0282, 0.7328, 0.575], ["O", 0.9947, 0.2643, 0.3582], ["O", 0.7502, 0.265, 0.2539], ["O", 0.5037, 0.2943, 0.3693], ["Al", 0.7492, 0.469, 0.5254], ["O", 0.6151, 0.459, 0.6289], ["O", 0.1695, 0.591, 0.4171], ["Al", 0.9827, 0.4927, 0.0914], ["Al", 0.1393, 0.0267, 0.6918], ["O", 0.211, 0.7173, 0.7119], ["O", 0.219, 0.2753, 0.9956], ["O", 0.6766, 0.9399, 0.6197], ["O", 0.4538, 0.8872, 0.2301], ["Al", 0.6635, 0.2906, 0.6791], ["Al", 0.1085, 0.3127, 0.2625], ["O", 0.4811, 0.2907, 0.0052], ["Al", 0.0421, 0.148, 0.4552], ["Al", 0.6195, 0.1961, 0.3151], ["O", 0.2948, 0.8288, 0.4729], ["O", 0.6768, 0.5137, 0.3988], ["O", 0.0007, 0.87, 0.1205], ["O", 0.0136, 0.8472, 0.8479], ["Al", 0.0295, 0.7263, 0.7385], ["O", 0.313, 0.3163, 0.5364], ["Al", 0.3891, 0.0482, 0.1901], ["O", 0.0999, 0.4524, 0.1902], ["Al", 0.4587, 0.3895, 0.5788], ["Al", 0.6871, 0.012, 0.756], ["O", 0.664, 0.1282, 0.9661], ["Sc", 0.8953, 0.1482, 0.2509], ["Sc", 0.2352, 0.5362, 0.7525], ["O", 0.425, 0.4955, 0.4564], ["O", 0.913, 0.1426, 0.9501], ["Al", 0.7866, 0.2394, 0.8981], ["O", 0.5371, 0.0449, 0.7915], ["Al", 0.8476, 0.7189, 0.5744], ["Al", 0.8988, 0.2066, 0.648], ["O", 0.3956, 0.4811, 0.6944], ["Al", 0.231, 0.2181, 0.8504], ["O", 0.8596, 0.7211, 0.7266], ["Al", 0.0911, 0.9317, 0.2278], ["O", 0.8508, 0.5035, 0.1679], ["O", 0.327, 0.4831, 0.085], ["O", 0.1, 0.8176, 0.341], ["O", 0.5177, 0.6407, 0.3017], ["Al", 0.0315, 0.7713, 0.9992], ["O", 0.2082, 0.1382, 0.4153], ["O", 0.0446, 0.2054, 0.1562], ["Al", 0.423, 0.1162, 0.6972], ["O", 0.003, 0.3826, 0.9788], ["O", 0.6319, 0.7422, 0.8468], ["O", 0.133, 0.0923, 0.9123], ["O", 0.7558, 0.1512, 0.7195], ["Al", 0.4421, 0.731, 0.2048], ["O", 0.5789, 0.4357, 0.1865], ["O", 0.8988, 0.3141, 0.7822], ["O", 0.2825, 0.6836, 0.2289], ["Al", 0.5436, 0.9625, 0.3385], ["O", 0.4057, 0.0574, 0.3636], ["O", 0.0057, 0.0174, 0.3397], ["Al", 0.3214, 0.839, 0.6303], ["O", 0.2321, 0.9825, 0.1673], ["O", 0.2342, 0.1592, 0.694], ["O", 0.1224, 0.9784, 0.5443], ["O", 0.1588, 0.3535, 0.7834], ["Al", 0.7698, 0.9978, 0.5008], ["O", 0.2416, 0.3639, 0.3369], ["Al", 0.342, 0.2315, 0.3614], ["Al", 0.1806, 0.3019, 0.6293], ["O", 0.0448, 0.2473, 0.5795], ["O", 0.0786, 0.6236, 0.0586], ["O", 0.8893, 0.5596, 0.5273], ["O", 0.666, 0.0628, 0.4004]]}, "notes_on_the_results": {"why_null": "Values of r2scan that aren't known to be sound are left out."}, "run_times": ["r²SCAN and HSE06 on the channel's crystal in our DFT code (8 atoms): 8 s on 16 vCPUs (Intel Xeon).", "melt and quench of the insulator on the channel with PET-MAD, 10 runs (295 atoms): 708 to 4,097 s each on 16 vCPUs (AMD EPYC, Intel Xeon).", "r²SCAN relaxation of the stack in our DFT code, 10 runs (391 atoms): 145 to 469 s each on 16 vCPUs (AMD EPYC, Intel Xeon).", "melt, quench and vibrations of the glass with PET-MAD, on its energy's gradient, 6 runs (125 atoms): 2,994 to 4,761 s each on 4 vCPUs (AMD EPYC, Intel Xeon).", "r²SCAN relaxation of the glass in our DFT code, 6 runs (125 atoms): 98 to 219 s each on 16 vCPUs (AMD EPYC).", "levels of the glass in our DFT code, once with HSE06 and twice with dielectric-dependent PBE0, 6 runs (125 atoms): 138 to 210 s each on 16 vCPUs (AMD EPYC)."]}